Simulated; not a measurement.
{"formula": "ZrCuAl", "space_group": "P-62m", "property": "orbital make-up of the electronic states", "method": {"name": "r²SCAN, with Löwdin's projections of the states", "program": "our DFT code", "known_error": "In our tests on 61 crystals, our DFT code and VASP agreed within 0.05 eV on a centre and 1 point on a share nine times in ten, but another choice of orbitals often changes a share by 10 to 60% of itself, and typically moves a centre by 0.1 eV, or by 0.3 for an early metal's d and 0.7 for a metal's p."}, "notes": ["Our DFT code projects the states on free atoms' orbitals, made orthogonal by Löwdin's method, and our own script averages over energy, so counts and shares are approximate.", "A shell's centre is the mean energy of the middle 80% of its filled states, over all its element's atoms, and its marks are the means around their 10% and 90% points. Its count includes its share of the bonds, so a formally empty shell has one too.", "Energies are from the Fermi level, and states are counted down to −12 eV, or −17 for Zr 4d and Al 3p. A shell may have gaps between its marks, so its centre is a mean and needn't be a level. Weight in a distant band can pull a mark far out, and the centre too.", "Densities of states are of both spins, and are converged to about 5%, except beside narrow peaks and in dips. Those at the Fermi level are averaged over about 0.1 eV, so beside a steep edge they take in its tail.", "The rest of the states lies in shells that aren't named, such as most elements' outer s, or in no orbital, as between the atoms. Most metals' empty p shells aren't projected on, so their neighbours' counts and shares take in part of that weight."], "structure": {"cell": {"a": 6.579, "c": 3.962}, "sites": [["Zr", "3f", 0.4163, 0, 0], ["Cu", "1a", 0, 0, 0], ["Cu", "2d", "1/3", "2/3", 0.5], ["Al", "3g", 0.7541, 0, 0.5]], "relaxed_in": "r²SCAN", "starting_structure": "a calculated one from the Alexandria database"}, "values": {"filled_shells": {"Zr 4d": {"electrons_per_atom": 3.1, "centre_eV": -2.08, "lower_mark_eV": -5.1, "upper_mark_eV": -0.4}, "Cu 3d": {"electrons_per_atom": 9.6, "centre_eV": -3.85, "lower_mark_eV": -4.6, "upper_mark_eV": -2.9}, "Al 3p": {"electrons_per_atom": 2.6, "centre_eV": -3.07, "lower_mark_eV": -6.5, "upper_mark_eV": -0.8}}, "states_at_the_fermi_level_per_eV_per_atom": 0.36, "mean_states_per_eV_per_atom_in_ranges_from_the_fermi_level": {"−1.5 to 0 eV": 0.61, "−0.3 to 0 eV": 0.42, "0 to 0.3 eV": 0.36, "0 to 1.5 eV": 0.61}, "shares_at_the_fermi_level_percent": {"Zr 4d": 63, "Al 3p": 17, "Cu 3d": 10, "the rest": 10}, "states_at_the_fermi_level_per_eV_per_atom_of_its_element": {"Zr 4d": 0.68, "Cu 3d": 0.11, "Al 3p": 0.19}}, "ground_state": {"method": "r²SCAN", "program": "our DFT code", "energy_above_hull_meV_per_atom": 0, "magnetic_order": "none"}, "notes_on_the_results": {"notes": ["Within 1.5 eV of the Fermi level the density of states, per eV and atom and averaged over about 0.1 eV, is highest (0.93) at +0.65 eV. Within 1.5 eV of the Fermi level it is lowest (0.34) at +0.05 eV."]}, "run_times": {"this_property": ["Our DFT code, r²SCAN single point with density of states (9 atoms, 324 k-points, 2,448-point k-mesh for the density of states): 25 s on 16 vCPUs (Intel Xeon)."]}}